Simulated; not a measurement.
{"formula": "CsAgTeS3", "space_group": "P2_1/c", "property": "Bader charges", "method": {"name": "r²SCAN+rVV10, with Bader's analysis of the density", "program": "our DFT code", "known_error": "In our tests on over 100 crystals, our DFT code's and VASP's mean charges of an element differed by 0.01 e in the median, and by about 0.3 e at most, in perchlorates, where our DFT code's match a calculation with all the electrons."}, "notes": ["A Bader charge is not an oxidation state: in a salt it's usually smaller, and in an alloy it also counts how the atoms share the space.", "Our own script averages the atoms' charges, and gives any maximum of the density on a bond between two like atoms of a non-metal or metalloid to those atoms.", "The values leave out spin–orbit coupling.", "The remaining notes are on the crystal's structure and ground state.", "r²SCAN+rVV10 puts Cu's and Ag's filled d levels too high, so such a compound's gap is typically 0.6 to 1.1 eV too narrow, and can close."], "values": {"mean_charges_e": {"Cs": 0.82, "Ag": 0.37, "Te": 1.23, "S": -0.81}, "mean_basin_volumes_Å3": {"Cs": 36.9, "Ag": 21.1, "Te": 23.4, "S": 30.6}}, "structure": {"cell": {"a": 7.827, "b": 10.795, "c": 8.571, "beta": 106.09}, "sites": [["Cs", "4e", 0.0099, 0.2329, 0.3824], ["Ag", "4e", 0.4248, 0.7464, 0.4787], ["Te", "4e", 0.42, 0.0074, 0.2289], ["S", "4e", 0.2433, 0.5532, 0.9012], ["S", "4e", 0.2431, 0.5461, 0.4661], ["S", "4e", 0.3772, 0.2269, 0.2223]], "relaxed_in": "r²SCAN+rVV10", "starting_structure": "a calculated one from the Materials Cloud three-dimensional crystals database, as copied in the data set Massive Atomic Diversity"}, "ground_state": {"method": "r²SCAN+rVV10", "program": "our DFT code", "energy_above_hull_meV_per_atom": 0, "magnetic_order": "none"}, "run_times": {"this_property": ["Our DFT code, r²SCAN+rVV10 single point with Bader charges (24 atoms, 60 k-points): 31 s on 16 vCPUs (AMD EPYC)."]}}